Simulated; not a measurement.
{"material": "amorphous SiO₂/largely crystalline HfO₂ with an oxide layer of 50% Na and 50% Zr", "family": "dipole layers between amorphous silica and largely crystalline hafnia", "design": {"dopant": "Zr", "codopant": "Na", "share": 50}, "added_cations_1e14_per_cm2": {"Na": 3.63, "Zr": 3.63}, "method": "Learned potentials made this structure. NEP89 quenched the two films, and PET-MAD relaxed them, and then, with every mass set to 25 u, melted the middle of the stack at 5000 K, held it at 3200 K for 4.5 ps, cooled it to 1400 K in 9 ps and then to 100 K, and relaxed it. r²SCAN at 500 eV (PAW, Γ point, dipole correction) then relaxed it for up to 12 steps, towards 0.12 eV/Å. Atoms tagged 0 stayed where the potentials put them, and those tagged 2 moved as one body. The undoped stacks' and crystalline oxides' values were calculated beforehand in the DFT code, with the same PAW files. A threshold shift is the vacuum step of a blank, which is the same stack with a layer of HfO₂, less this stack's.", "check_against_measurements": "This method missed its check: for six elements, differences between mean shifts were 0.32 V off, where 0.25 was allowed and predicting no change gives 0.44. That supports a large change's direction, and not its size. The other quantities are unchecked. No measured shift was compared for Na. No measured shift was compared for Zr.", "limits": "There is no silicon channel, gate metal or fixed charge, and the layer was put at the interface by hand. The potentials have no explicit long-range electrostatics. PET-MAD's energies favour large dipoles more than r²SCAN's do, so it probably exaggerates differences between layers. The slab's free faces can set its gap. The melt's height is fixed by an assumed volume for each oxide, which the added thickness mostly repeats.", "note": "This is one small glass. Its step scatters from glass to glass by 0.6 to 1.2 V, depending on the layer, so only the mean of many is a prediction. A state's shares are as the DFT code divides it among the atoms, and another division would give other shares.", "zero_of_the_shifts": "The blank only adds HfO₂ to HfO₂, which should shift nothing, yet its vacuum step lies 0.26 ± 0.05 V from that of the stack with no layer, for an unknown cause. So the zero of these shifts is unsure by about that much, and those from the blank were mostly more negative than the measured ones.", "threshold_shift_of_all_cells_V": {"mean": -0.966, "standard_error": 0.083, "cells": 127, "mean_from_the_stack_with_no_layer": -0.701}, "r2SCAN": {"vacuum_step_hafnia_less_silica_eV": 0.09, "slab_gap_eV": 3.964, "highest_filled_state_shares": {"O": 0.95, "Si": 0.0, "Hf": 0.05, "Na": 0.0, "Zr": 0.0}, "lowest_empty_state_shares": {"O": 0.45, "Si": 0.04, "Hf": 0.05, "Na": 0.03, "Zr": 0.43}, "threshold_shift_V": -1.583, "largest_force_left_eV_per_angstrom": 0.092, "dopants": {"Na": {"effective_coordination_number": 4.02, "oxygen_bond_angstrom": 2.424, "share_of_its_oxygens_on_Si": 0.07, "share_of_its_oxygens_on_Hf": 0.87}, "Zr": {"effective_coordination_number": 5.17, "oxygen_bond_angstrom": 2.065, "share_of_its_oxygens_on_Si": 0.17, "share_of_its_oxygens_on_Hf": 0.78}}, "Si_O_Si_bridges": 46, "oxygens_on_one_Si": 4, "O_O_bonds": 0}, "HSE06_on_that_structure": {"vacuum_step_hafnia_less_silica_eV": 0.051, "slab_gap_eV": 5.011}, "structure_from_the_learned_potentials": {"cell_angstrom": [10.5, 10.5, 29.0], "elements": "O Si Si O O Si Si O O Si O O Si O O O O O Si O O O O O O O O O Si O O Si O O O Si Si O O O Si O O O Si O O Si O O Si Si Si O Si O O O O Si O O Si Si Si O Si Si O O O O Hf Hf O Hf Hf O O O Hf Hf O O O O O O O O O O Hf O O O Hf Hf Hf O O O O O O Hf O Hf O O O O O O O O O Hf Hf Hf O O O Hf O O O Hf O O Hf Hf Hf O O Hf O O Hf O O Hf O Hf Na Na O O O Na O O Zr Zr Zr O O O Na O O Zr", "tags": "100010111110100100110000101010101110111100001000010111000110101000100110121112112212122212122221121221112221121211222221211111121211212222111122111111111111111111", "positions_angstrom": [[10.261, 0.044, 10.232], [2.773, 7.508, 6.304], [5.548, 6.995, 7.108], [3.584, 1.217, 8.049], [2.525, 1.329, 10.438], [3.217, 6.475, 8.814], [10.034, 4.964, 10.865], [2.441, 2.619, 12.768], [4.534, 10.234, 10.133], [4.773, 9.933, 11.718], [7.621, 2.667, 9.372], [2.497, 7.604, 7.903], [2.406, 1.188, 12.042], [8.548, 8.969, 6.146], [0.393, 4.509, 6.882], [10.194, 8.782, 12.259], [6.854, 7.806, 7.62], [10.115, 5.268, 9.245], [3.912, 1.143, 9.598], [4.645, 8.359, 11.919], [9.142, 8.653, 8.716], [6.147, 5.694, 6.346], [2.276, 0.732, 5.916], [8.913, 0.657, 7.683], [0.458, 3.753, 11.475], [10.33, 0.14, 5.539], [0.986, 0.533, 12.527], [8.212, 4.478, 7.59], [10.174, 10.348, 11.849], [4.796, 1.503, 5.766], [8.586, 4.677, 11.49], [2.027, 4.667, 6.836], [3.189, 6.584, 10.43], [8.804, 0.449, 12.464], [4.992, 2.241, 10.068], [0.05, 9.358, 9.136], [6.104, 3.315, 9.597], [3.644, 0.272, 12.577], [6.204, 10.474, 12.282], [2.12, 7.805, 12.374], [6.69, 4.342, 7.047], [7.545, 0.778, 5.422], [4.416, 7.71, 6.152], [2.776, 3.269, 6.426], [7.421, 0.884, 11.7], [5.593, 3.934, 8.189], [2.401, 5.958, 5.868], [9.656, 5.201, 7.698], [9.346, 6.672, 7.087], [7.219, 2.434, 12.113], [8.824, 0.057, 6.151], [1.116, 3.584, 12.973], [0.737, 7.75, 11.539], [0.915, 8.288, 10.011], [1.202, 10.078, 6.244], [2.55, 5.073, 8.324], [4.798, 6.534, 8.468], [0.049, 6.32, 11.56], [1.53, 4.987, 13.613], [6.364, 1.635, 6.18], [6.162, 4.399, 10.784], [6.475, 1.238, 7.762], [7.168, 4.105, 12.044], [3.366, 1.736, 6.533], [7.773, 1.135, 8.745], [0.888, 9.844, 7.834], [3.557, 7.135, 11.931], [8.456, 7.984, 7.412], [6.737, 3.186, 5.934], [4.136, 6.107, 12.995], [7.576, 0.341, 10.146], [1.851, 8.677, 5.65], [4.527, 3.259, 19.457], [4.546, 2.2, 23.152], [6.018, 0.844, 16.043], [8.021, 3.214, 19.405], [1.042, 8.38, 19.456], [2.795, 1.051, 23.576], [1.224, 4.49, 17.84], [8.116, 7.056, 17.804], [2.793, 10.117, 22.048], [6.298, 10.116, 22.047], [6.211, 2.071, 19.532], [4.546, 3.453, 21.57], [6.299, 9.851, 19.872], [6.298, 8.743, 23.517], [9.796, 8.742, 23.528], [8.057, 8.705, 21.565], [2.781, 9.84, 19.949], [2.794, 6.304, 23.577], [6.309, 4.588, 19.887], [4.546, 0.728, 21.761], [9.793, 4.862, 22.053], [8.045, 5.98, 21.757], [6.297, 1.051, 23.575], [9.813, 7.309, 19.622], [8.068, 8.434, 19.401], [4.545, 7.45, 23.149], [2.911, 5.897, 18.252], [1.038, 8.704, 21.565], [8.048, 3.455, 21.568], [9.75, 9.842, 19.845], [4.582, 4.594, 17.975], [2.727, 2.059, 19.656], [1.045, 0.731, 21.759], [2.792, 4.864, 22.055], [4.544, 5.978, 21.762], [1.024, 3.218, 19.416], [4.332, 1.924, 17.745], [6.297, 3.492, 23.523], [9.845, 0.533, 16.036], [8.048, 0.731, 21.756], [1.093, 9.769, 17.977], [9.833, 4.598, 19.798], [1.045, 3.453, 21.573], [2.792, 8.743, 23.516], [6.296, 6.302, 23.575], [8.048, 2.198, 23.15], [6.296, 4.864, 22.052], [6.298, 0.579, 18.12], [4.547, 8.703, 21.565], [4.519, 7.154, 17.871], [2.8, 4.605, 19.908], [4.258, 1.778, 15.783], [6.328, 7.329, 19.619], [9.818, 2.072, 19.579], [8.012, 4.521, 17.872], [8.047, 7.45, 23.148], [1.148, 7.017, 17.853], [9.791, 3.49, 23.526], [9.702, 0.57, 18.138], [2.717, 0.524, 18.318], [1.042, 7.451, 23.149], [4.457, 9.894, 17.997], [9.792, 6.299, 23.577], [9.796, 10.112, 22.05], [9.796, 1.047, 23.578], [1.043, 5.979, 21.761], [4.584, 8.469, 19.46], [10.067, 5.529, 16.042], [2.412, 2.986, 15.744], [9.79, 5.865, 18.069], [2.796, 3.493, 23.528], [1.045, 2.197, 23.154], [2.653, 8.389, 16.273], [7.319, 3.153, 15.988], [6.77, 4.802, 13.422], [8.022, 1.813, 17.838], [2.829, 7.33, 19.732], [8.248, 5.986, 14.818], [2.711, 0.365, 15.854], [0.241, 2.86, 14.177], [4.904, 5.261, 14.672], [6.313, 5.918, 18.079], [1.003, 1.473, 15.574], [6.211, 5.923, 15.943], [0.99, 1.781, 17.675], [3.056, 5.843, 15.941], [7.879, 10.306, 15.259], [7.959, 9.799, 17.864], [5.029, 3.332, 14.898], [1.385, 4.784, 15.624]]}, "structure_after_r2SCAN": {"cell_angstrom": [10.5, 10.5, 29.0], "elements": "O Si Si O O Si Si O O Si O O Si O O O O O Si O O O O O O O O O Si O O Si O O O Si Si O O O Si O O O Si O O Si O O Si Si Si O Si O O O O Si O O Si Si Si O Si Si O O O O Hf Hf O Hf Hf O O O Hf Hf O O O O O O O O O O Hf O O O Hf Hf Hf O O O O O O Hf O Hf O O O O O O O O O Hf Hf Hf O O O Hf O O O Hf O O Hf Hf Hf O O Hf O O Hf O O Hf O Hf Na Na O O O Na O O Zr Zr Zr O O O Na O O Zr", "tags": "100010111110100100110000101010101110111100001000010111000110101000100110121112112212122212122221121221112221121211222221211111121211212222111122111111111111111111", "positions_angstrom": [[10.292, 0.044, 10.235], [2.773, 7.508, 6.304], [5.548, 6.995, 7.108], [3.584, 1.217, 8.049], [2.528, 1.165, 10.373], [3.217, 6.475, 8.814], [10.07, 4.942, 10.834], [2.544, 2.583, 12.585], [4.65, 10.226, 10.07], [4.839, 9.886, 11.655], [7.617, 2.659, 9.356], [2.497, 7.604, 7.903], [2.457, 1.112, 11.977], [8.548, 8.969, 6.146], [0.393, 4.509, 6.882], [10.227, 8.781, 12.27], [6.854, 7.806, 7.62], [10.115, 5.268, 9.245], [3.95, 1.109, 9.581], [4.646, 8.323, 11.827], [9.142, 8.653, 8.716], [6.147, 5.694, 6.346], [2.276, 0.732, 5.916], [8.913, 0.657, 7.683], [0.606, 3.759, 11.244], [10.33, 0.14, 5.539], [1.035, 0.514, 12.54], [8.212, 4.478, 7.59], [10.21, 10.339, 11.853], [4.796, 1.503, 5.766], [8.664, 4.517, 11.442], [2.027, 4.667, 6.836], [3.146, 6.557, 10.41], [8.844, 0.453, 12.444], [4.964, 2.26, 10.067], [0.05, 9.358, 9.136], [6.102, 3.311, 9.599], [3.715, 0.234, 12.516], [6.268, 10.381, 12.249], [2.132, 7.769, 12.36], [6.69, 4.342, 7.047], [7.545, 0.778, 5.422], [4.416, 7.71, 6.152], [2.776, 3.269, 6.426], [7.451, 0.843, 11.687], [5.593, 3.934, 8.189], [2.401, 5.958, 5.868], [9.656, 5.201, 7.698], [9.346, 6.672, 7.087], [7.19, 2.381, 12.072], [8.824, 0.057, 6.151], [1.255, 3.604, 12.734], [0.736, 7.722, 11.538], [0.906, 8.273, 10.008], [1.202, 10.078, 6.244], [2.55, 5.073, 8.324], [4.798, 6.534, 8.468], [-0.01, 6.319, 11.561], [1.725, 5.001, 13.319], [6.364, 1.635, 6.18], [6.211, 4.402, 10.765], [6.475, 1.238, 7.762], [7.218, 4.057, 12.016], [3.366, 1.736, 6.533], [7.773, 1.135, 8.745], [0.888, 9.844, 7.834], [3.564, 7.1, 11.892], [8.456, 7.984, 7.412], [6.737, 3.186, 5.934], [4.232, 6.058, 12.864], [7.606, 0.32, 10.126], [1.851, 8.677, 5.65], [4.514, 3.241, 19.028], [4.528, 2.185, 22.731], [6.008, 0.72, 15.636], [8.0, 3.198, 18.989], [1.02, 8.378, 19.047], [2.777, 1.036, 23.155], [1.182, 4.482, 17.461], [8.105, 7.054, 17.403], [2.775, 10.102, 21.628], [6.28, 10.101, 21.626], [6.198, 2.06, 19.132], [4.527, 3.438, 21.149], [6.286, 9.843, 19.445], [6.28, 8.728, 23.096], [9.778, 8.727, 23.107], [8.039, 8.69, 21.144], [2.759, 9.829, 19.527], [2.775, 6.289, 23.156], [6.286, 4.572, 19.471], [4.528, 0.713, 21.34], [9.775, 4.847, 21.632], [8.027, 5.966, 21.336], [6.278, 1.036, 23.154], [9.795, 7.294, 19.227], [8.057, 8.427, 18.994], [4.527, 7.435, 22.728], [2.888, 5.903, 17.892], [1.019, 8.689, 21.144], [8.03, 3.44, 21.147], [9.734, 9.828, 19.427], [4.569, 4.573, 17.531], [2.721, 2.047, 19.229], [1.026, 0.717, 21.339], [2.774, 4.849, 21.634], [4.526, 5.963, 21.341], [1.003, 3.19, 19.018], [4.363, 1.878, 17.339], [6.279, 3.477, 23.102], [9.834, 0.547, 15.632], [8.03, 0.716, 21.336], [1.07, 9.762, 17.56], [9.814, 4.579, 19.395], [1.026, 3.438, 21.152], [2.773, 8.729, 23.096], [6.277, 6.288, 23.155], [8.03, 2.183, 22.73], [6.277, 4.85, 21.631], [6.282, 0.565, 17.723], [4.528, 8.688, 21.144], [4.498, 7.135, 17.524], [2.792, 4.582, 19.494], [4.294, 1.696, 15.386], [6.323, 7.328, 19.243], [9.792, 2.055, 19.172], [8.004, 4.511, 17.464], [8.029, 7.435, 22.727], [1.134, 7.011, 17.466], [9.773, 3.475, 23.106], [9.687, 0.562, 17.733], [2.705, 0.507, 17.903], [1.024, 7.436, 22.729], [4.431, 9.863, 17.58], [9.774, 6.284, 23.156], [9.778, 10.097, 21.63], [9.777, 1.032, 23.157], [1.025, 5.964, 21.34], [4.56, 8.464, 19.06], [10.052, 5.543, 15.659], [2.44, 2.977, 15.408], [9.769, 5.854, 17.695], [2.777, 3.478, 23.107], [1.026, 2.182, 22.734], [2.65, 8.399, 15.854], [7.45, 3.076, 15.487], [6.868, 4.756, 13.381], [7.996, 1.801, 17.424], [2.799, 7.324, 19.362], [8.169, 6.125, 14.663], [2.694, 0.336, 15.487], [0.282, 2.962, 13.893], [4.823, 5.206, 14.585], [6.305, 5.915, 17.738], [1.014, 1.46, 15.21], [6.158, 6.051, 15.658], [0.97, 1.775, 17.289], [3.015, 5.859, 15.643], [7.894, 10.113, 15.052], [7.958, 9.782, 17.443], [5.122, 3.274, 14.646], [1.354, 4.765, 15.318]]}, "run_times": ["melt and quench of 2 cells with the learned potential PET-MAD, 64 runs (162 atoms): 2,088 to 6,656 s each on 4 vCPUs (AMD EPYC, Intel Xeon).", "r²SCAN relaxation, 127 runs (162 atoms): 109 to 982 s each on 16 vCPUs (AMD EPYC, Intel Xeon).", "HSE06 single point, 4 runs (162 atoms): 477 to 1,001 s each on 16 vCPUs (AMD EPYC, Intel Xeon)."]}